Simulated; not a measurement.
{"formula": "C28H16Cd2N4O8", "space_group": "P-1", "property": "spin–orbit splittings at the band edges", "method": {"name": "r²SCAN with spin–orbit coupling", "program": "dft", "known_error": "In our tests on 11 semiconductors with no atom heavier than tellurium, r²SCAN's split-off energies were typically 5% under the measured ones (in Carrier and Wei, arXiv:cond-mat/0403409), while its gaps are usually too narrow, and its spin splittings have had only one test against measurement (Sakano et al., arXiv:1205.3005)."}, "notes": ["The bands, and so the gap, were made self-consistent with spin–orbit coupling, with no atom moved.", "The crystal has an inversion, which with time reversal keeps every level twofold, so no band's spins are split.", "Coordinates of k are in the reciprocal axes of the conventional cell.", "The remaining notes are on the crystal's structure and ground state.", "The gap in r²SCAN+rVV10 is typically 20 to 30% too narrow, by our tests."], "caution": "The crystal's structure or ground state is in some doubt; see the notes after the results.", "structure": {"cell": {"a": 7.612, "b": 9.493, "c": 9.902, "alpha": 102.28, "beta": 74.65, "gamma": 67.2}, "sites": [["N", "2i", 0.0823, 0.1822, 0.1285], ["N", "2i", 0.2766, 0.0321, 0.2249], ["H", "2i", -0.0025, 0.0255, 0.2293], ["H", "2i", 0.1103, 0.2724, 0.8908], ["H", "2i", 0.1699, 0.5686, 0.169], ["H", "2i", 0.3188, 0.7236, 0.7225], ["H", "2i", 0.3084, 0.5199, 0.5125], ["H", "2i", 0.2656, 0.2964, 0.0556], ["H", "2i", 0.3978, 0.4343, 0.2149], ["H", "2i", 0.4925, 0.889, 0.8194], ["Cd", "2i", 0.3496, 0.9289, 0.3968], ["C", "2i", 0.0341, 0.6275, 0.4714], ["C", "2i", 0.0456, 0.6919, 0.0367], ["C", "2i", 0.0819, 0.7586, 0.4382], ["C", "2i", 0.0851, 0.7359, 0.9112], ["C", "2i", 0.1048, 0.0724, 0.1988], ["C", "2i", 0.1415, 0.3831, 0.5367], ["C", "2i", 0.1725, 0.5104, 0.5081], ["C", "2i", 0.2082, 0.6004, 0.0706], ["C", "2i", 0.2866, 0.6919, 0.8222], ["C", "2i", 0.2487, 0.2128, 0.1098], ["C", "2i", 0.3083, 0.2622, 0.5676], ["C", "2i", 0.3666, 0.1198, 0.1706], ["C", "2i", 0.4136, 0.5507, 0.9822], ["C", "2i", 0.4474, 0.6009, 0.8585], ["O", "2i", 0.0463, 0.1306, 0.5885], ["O", "2i", 0.254, 0.7451, 0.4366], ["O", "2i", 0.3105, 0.2914, 0.696], ["O", "2i", 0.4549, 0.1391, 0.4546]], "relaxed_in": "r²SCAN+rVV10", "starting_structure": "a measured one from the Crystallography Open Database"}, "values": {"r²SCAN_gap_without_the_coupling_eV": 2.82, "r²SCAN_gap_with_the_coupling_eV": 2.82, "valence_top_at": "zone-boundary point k = (0.5, 0.5, 0.5)", "conduction_bottom_at": "zone-boundary point k = (0, 0.5, −0.5)", "valence_spin_splitting_meV": 0, "valence_spin_splitting_coefficient_α_eV_Å": 0, "conduction_spin_splitting_meV": 0, "conduction_spin_splitting_coefficient_α_eV_Å": 0}, "ground_state": {"method": "r²SCAN+rVV10", "program": "dft", "energy_above_hull_meV_per_atom": 205, "magnetic_order": "none"}, "notes_on_the_results": {"notes": ["Without the coupling, neither edge is a threefold level that lies clear of the other bands, so no split-off energy is given.", "The remaining notes are on the crystal's structure and ground state.", "The crystal's relaxation moved far from the starting structure.", "Its volume ends 9% smaller than in the measured structure from which it began."]}, "run_times": {"this_property": ["r²SCAN single point, 2 runs (58 atoms): 11 s (3×3×3 k-mesh) and 24 s (80 k-points) on 16 vCPUs (AMD EPYC).", "r²SCAN single point with band energies, 3 runs (58 atoms, 3×3×3 k-mesh): from 13 s (bands at 15 k-points) to 36 s (bands at 94 k-points) on 16 vCPUs (AMD EPYC), summing to 72 s.", "r²SCAN+SOC single point with band energies (58 atoms, 3×3×3 k-mesh, with a search for the band edges over many further k-points): 39 s on 16 vCPUs (AMD EPYC).", "Together these used 39 vCPU-minutes."]}}